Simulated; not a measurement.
{"formula": "BaCeAg2Br8", "space_group": "P-1", "property": "band gap", "method": {"name": "HSE06, without phonons or spin–orbit coupling, but for the values that name the coupling", "program": "dft", "known_error": "In our three tests on gaps that end in an empty f level, HSE06 without spin–orbit coupling lay 0 to 1.1 eV above the measured optical gap."}, "notes": ["Coordinates of k are in the reciprocal axes of the conventional cell.", "The remaining notes are on the crystal's structure and ground state.", "r²SCAN leaves the 4f electron of trivalent Ce at the Fermi level, which can make an insulator a metal. A partly filled 4f shell has several states in r²SCAN, and a calculation can end in one that is up to 0.1 eV per atom above the lowest."], "caution": "The crystal's structure or ground state is in some doubt; see the notes after the results.", "structure": {"cell": {"a": 6.572, "b": 6.95, "c": 9.387, "alpha": 111.45, "beta": 90.89, "gamma": 100.55}, "sites": [["Ag", "2i", 0.5235, 0.7175, 0.1961], ["Ba", "1a", 0, 0, 0], ["Ce", "1b", 0, 0, 0.5], ["Br", "2i", 0.0765, 0.7142, 0.2075], ["Br", "2i", 0.1317, 0.7701, 0.6582], ["Br", "2i", 0.3891, 0.2461, 0.5233], ["Br", "2i", 0.4631, 0.2711, 0.0777]], "relaxed_in": "r²SCAN+rVV10", "starting_structure": "a calculated one from the Alexandria database"}, "values": {"band_gap_eV": 1.41, "gap_type": "direct", "valence_top_at": "zone-boundary point k = (0, 0, 0.5)", "conduction_bottom_at": "zone-boundary point k = (0, 0, 0.5)", "least_direct_gap_eV": 1.41, "band_gap_with_spin_orbit_eV": 1.34}, "ground_state": {"method": "r²SCAN+rVV10", "program": "dft", "energy_above_hull_meV_per_atom": 67, "band_gap_eV": 0.36, "magnetic_order": "none"}, "notes_on_the_results": {"notes": ["The conduction bands are as low at the zone-boundary point k = (0, 0.5, −0.5), to within 0.01 eV.", "The gap with spin–orbit coupling is HSE06's, less the 0.07 eV that the coupling takes from the gap in r²SCAN on this structure.", "The remaining notes are on the crystal's structure and ground state.", "Its Ce comes out tetravalent, with no moment, which is doubtful in a compound without N, O, F or Cl: in our tests Ce was trivalent in all 30 such compounds that had a gap and a measured structure, though most of their formulas ask for that. So the real crystal, if it exists, may have moments on Ce, and then a narrower gap or none, whatever the method's usual error."]}, "run_times": {"this_property": ["HSE06 single point with band energies (12 atoms, 48 k-points, bands at 4 k-points): 2.9 min on 32 vCPUs (Intel Xeon).", "r²SCAN single point (12 atoms, 24 k-points): 20 s on 4 vCPUs (Intel Xeon).", "r²SCAN single point (12 atoms, 120 k-points): 29 s on 16 vCPUs (Intel Xeon).", "r²SCAN single point with band energies, 2 runs (12 atoms, 72 k-points): 7 s (bands at 52 k-points) and 28 s (bands at 195 k-points) on 16 vCPUs.", "r²SCAN+SOC single point with band energies (12 atoms, 48 k-points, with a search for the band edges over many further k-points): 40 s on 16 vCPUs (Intel Xeon).", "Together these used 2.0 vCPU-hours.", "Of these, the runs added for a study of the band edges with spin–orbit coupling (methods run: r²SCAN, r²SCAN+SOC) used 29 vCPU-minutes.", "A calculation may also rest on runs that weren't added for it."]}}